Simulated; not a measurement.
{"title": "A matched pair for the selective deposition of Mo: Mo(CO)₆, with aniline as the inhibitor, on TiN(100) and on Al₂O₃", "precursor": "Mo(CO)₆ [hexacarbonylmolybdenum]", "inhibitor": "aniline", "co-reactant": "H₂ [hydrogen]", "series": ["Selective deposition: each precursor, after aniline, on two surfaces. The first is bare TiN(100), and the second is amorphous Al₂O₃ with 7.2 OH per nm²", "Selective deposition: Mo(CO)₆ [hexacarbonylmolybdenum], after each inhibitor, on two surfaces. The first is bare TiN(100), and the second is amorphous Al₂O₃ with 7.2 OH per nm²"], "method": "Plane-wave PAW DFT, on periodic slabs. Learned potentials quenched any glass and proposed the poses and paths, and r²SCAN+rVV10 refined the lowest, so it gives the structures, bond lengths and charges. The other functionals' energies are single points on those structures, with hybrids only where the slab has a gap. A lower pose or path may exist, and only a few sorts of first reaction were searched. On a layer those were up to three sorts at what is left of the surface, and one attack on the inhibitor.", "known_errors": "Such calculations failed our test of whether they predict a measured selectivity. A kinetic rule, which we fixed beforehand, turned their energies into a call of growth on one surface, on the other, or with no selectivity. It was right for 22 of 50 published cases (44%), where always saying “no selectivity” is right for 25. Of the 25 selective cases it got 6 and had 3 backwards, and it called 9 of the other 25 selective. Where all the functionals agreed it was right for 19 of 38. On 24 further cases it got 11, as does that same guess. This tests the slabs, the energies and that rule together, and says nothing of any one energy's accuracy. The simpler comparisons of rates that are given here weren't tested themselves, and neither they nor the methods' agreement should be read as a forecast of whether or where a film grows. Each surface is one small, ideal patch, which is taken to stay as it is. A rate is that of the most reactive site that was found, however scarce, so a face with few such sites can seem as reactive as one with many. Steps, grain boundaries, dirt, later reactions, the precursor's decomposition in the gas and the growth of nuclei are left out, so a ratio of first steps' rates isn't a film's selectivity. This method's transition states missed our check against measurements: r²SCAN+rVV10 put 18 of 19, mostly of small molecules on silicon and metals, lower against the gas than experiments do, and was off by 0.38 eV on average (76% of their mean size, or 3.7 decades in a rate at 250 °C), and rev-vdW-DF2 by 0.30 eV (59%). A second check judged r²SCAN+rVV10's mean errors by pass marks that we fixed beforehand. Its measurements are mostly of small molecules, and its desorptions mostly of weakly bound ones, near 200 K. The 55 free-energy barriers to desorption from metals were 22% off, mostly too high, which passes, but is no better than guessing one value for all (rev-vdW-DF2 was 30% off, mostly too low, and misses). Without Au and Ag r²SCAN+rVV10's error is 32%, which would miss. The 31 on bare oxides and graphite were 18% off, which passes (rev-vdW-DF2 was 29% off, and misses). The 20 prefactors of desorption were 1.5 decades off, mostly too high, which only just passes, but is no better than guessing one value for all. The 16 free-energy barriers to a first reaction on metals were 26% off, mostly too low, which misses (rev-vdW-DF2 was 26% off, mostly too low, and misses). The 14 free-energy barriers to a layer's decomposition on metals were 51% off, mostly too high, which misses, and is no better than guessing one value for all (rev-vdW-DF2 was 50% off, and misses). The worst was four times too high, in a perfect layer that left its fragments no free site, and 3 more layers gave no value. The 10 chances that a precursor reacts at a collision were 4.2 decades off, too high in 8, which misses, and is no better than guessing one value for all (rev-vdW-DF2 was 4.0 decades off, too high in 8, and misses). About half of those references are our estimates from the dose that saturates a face, whereas the calculation is for its best site. The 12 chances that H₂ or CH₄ reacts at a collision with a metal were 1.6 decades off, too high in 12, which passes (rev-vdW-DF2 was 1.0 decades off, too high in 10, and passes). The 43 full layers' densities were 27% off, which misses. On metals the outcome was right for 42 of 43 molecules that react on heating, and 18 of 27 that leave whole, which misses. Another 5 of its slowest cases hadn't ended. No rate was checked for a precursor of Mo, Ru or Hf, on a native oxide, or for any precursor on a layer. The Al₂O₃ slab isn't in its lowest form. The values here count from the slab as it was prepared, unless they say otherwise.", "definitions": "Energies are electronic ones, in eV, with no zero-point term. A binding energy, a top and a reaction energy count from the surface and the molecule apart, and are negative where they lie lower. A reaction's top is its highest saddle, or what stands in for one, and its products may lie higher still. Its barrier is that top above the whole molecule's bound state, as it's given. No barrier was searched between that state and the gas or a path's start, so the desorption barrier is taken as the binding's size. A reaction's values are those of the site where its path was followed, and its product may lie lower at another. A table of the fastest reaction's rates takes each method's own fastest at each temperature. But on a layer each reaction's way in from the gas was followed too, and gives the top where it's the harder step. A layer's loss counts from the intact layer, with any co-reactant apart. It's that of one of the better-held molecules, so a weaker one may go sooner, and the last ones later. A method that has no value for it is given r²SCAN+rVV10's in the fates. Those and the uptakes are a freshly dosed layer's, before any co-reactant. A star marks what is bound to the surface, and ·H a molecule or ligand that has taken up a hydrogen.", "rates": {"about": "Rates are by transition-state theory, from each named method's energies on r²SCAN+rVV10's structures, with a value for each temperature. The spread is the range of the methods' logarithms. rev-vdW-DF2 and optB88-vdW are close kin, so their agreement shows little. Gases are ideal, with their translation, rigid rotation, symmetry number and spin. Calculated vibrations are r²SCAN+rVV10's harmonic ones, of the whole molecule and of the surface's light atoms that it engages. A small imaginary one counts as real, and any under 50 cm⁻¹ is raised to that. Estimated vibrations come from a rule of ours, which turns a gas's rigid motions into soft vibrations and is fitted to calculated ones, so their prefactors are only typical ones. On 919 calculated states, most of them outside that fit, it misses the free energy's thermal part by 12% on average (about 13-fold in a rate at 280 °C), and by far more with bulky ligands, so it's shifted to match a like calculated state where there is one. For a bulky precursor that is bonded or reacting on an insulator's layer, that shift instead comes from fits of ours to how tightly its structure is held, made on about 4,000 calculated states. With each face left out in turn, they miss those states' thermal part by 5% on average (about threefold in a rate at 250 °C). They're less sure in the most crowded states, and at a top that is no saddle. On a conductor's layer the same fits are used, and are less sure, since they were made on insulators. They're corrected there by half of their mean miss on the clean face, for that precursor or else for others. Every site is taken to cover 0.2 nm², to match the calculated one, to ignore its neighbours and to trap each molecule that strikes it while it's empty. Desorption follows from that by detailed balance. “At once” marks a constant over kT/h, about 10¹³ s⁻¹, where this theory fails and no spread is given. A reaction's rate is how fast an unreacted site is converted for good, if that were its only reaction. A product can fall back until its by-product leaves, or until a further step uses it up, which is assumed to take a second. Only the time that a site spends unreacted is counted, so a rate can exceed that step's. A layer's group that leaves as a molecule counts as lost only once it's in the gas. An H atom that splits off an arriving molecule on a metal is assumed not to return. The rate includes the wait for a molecule, so it can't exceed the collisions, and methods that all reach that limit may still differ on the barrier. Tunnelling, other conformers and a weakly bound molecule's free gliding are left out, so the spread isn't the whole error. These are single steps on an ideal face, and not rates of growth.", "celsius": [150, 250, 350], "pressures_Pa": {"precursor": 10, "inhibitor": 100, "co-reactant": 100}}, "surfaces": {"TiN(100)": {"is": "bare TiN(100)", "work_function_eV": {"r²SCAN+rVV10": 2.79}}, "Al₂O₃": {"is": "amorphous Al₂O₃ with 7.2 OH per nm²", "note": "This is one patch of 1.1 nm² of one glass, whose sites differ from each other and from other patches'.", "slab's_band_edges_from_the_vacuum_eV": {"r²SCAN+rVV10": {"highest_filled": -6.72, "lowest_empty": -2.14}, "HSE06-D3(BJ)": {"highest_filled": -7.6, "lowest_empty": -1.92}}}}, "precursor_on_the_clean_surfaces": {"TiN(100)": {"whole_molecule": {"held_by": "2 bonds between its C and the face's Ti and 4 bonds between its O and the face's Ti", "shortest_distances_Å": {"its C to the face's Ti": 2.12, "its O to the face's Ti": 2.11}, "its_most_stretched_bond": "Mo–C, by 9%", "bader_charge_of_the_bound_molecule_e": -1.31, "binding_energy_eV": {"r²SCAN+rVV10": -1.66, "rev-vdW-DF2": -1.1, "optB88-vdW": -1.33, "spread": "0.56 eV (34%)"}, "vibrations": "calculated", "desorption": {"log10_prefactor_per_second_at_250_C": 19.5, "log10_rate_constant_per_second": {"r²SCAN+rVV10": [0.3, 4.0, 6.5], "rev-vdW-DF2": [7.0, 9.4, 11.0], "optB88-vdW": [4.2, 7.2, 9.1], "spread": [6.7, 5.4]}}}, "fastest_reaction_by_r²SCAN+rVV10_at_250_C": {"equation": "Mo(CO)₆ → Mo(CO)₅* + CO* (one of its paths)", "doubts": ["Some of these results are doubtful; see the notes after them."], "sort": "scission of its Mo–CO bond", "lengths_at_its_top_Å": {"Mo–C, parting": 2.5}, "bader_charge_of_the_gas's_atoms_at_its_end_e": -1.59, "reaction_energy_eV": {"r²SCAN+rVV10": -2.49, "rev-vdW-DF2": -1.81, "optB88-vdW": -2.11, "spread": "0.68 eV (27%)"}, "vibrations": "calculated", "log10_prefactor_per_second_at_250_C": 13.7, "notes_on_the_results": {"doubts": ["Its saddle is DFT's version of a proposed path's top, and wasn't joined to the reactants and the product, so a higher one may lie on the way.", "Its reaction energy is that of a lower form of the product, to which no way was calculated."]}}, "other_reactions": [{"equation": "Mo(CO)₆ → MoC₆O₆*, with new covalent bonds", "no_result": "DFT followed it, but its top, its product or its rate was unsound, so its values are left out. As calculated it wasn't clearly faster than those that are given, though it might be."}, {"equation": "Mo(CO)₆ → Mo(CO)₅* + CO* (one of its paths)", "doubts": ["Some of these results are doubtful; see the notes after them."], "r²SCAN+rVV10": {"reaction_energy_eV": -2.49}, "notes_on_the_results": {"doubts": ["Its saddle is very loose, or another motion's.", "Its reaction energy is that of a lower form of the product, to which no way was calculated."]}}]}, "Al₂O₃": "It isn't given here."}, "inhibitor_on_the_clean_surfaces": {"TiN(100)": {"whole_molecule": {"held_by": "1 bond between its N and the face's Ti", "shortest_distances_Å": {"its N to the face's Ti": 2.37}, "bader_charge_of_the_bound_molecule_e": -0.05, "binding_energy_eV": {"r²SCAN+rVV10": -1.35, "rev-vdW-DF2": -1.16, "optB88-vdW": -1.31, "spread": "0.19 eV (14%)"}, "vibrations": "calculated", "desorption": {"log10_prefactor_per_second_at_250_C": 17.6, "log10_rate_constant_per_second": {"r²SCAN+rVV10": [2.8, 5.7, 7.6], "rev-vdW-DF2": [5.0, 7.5, 9.1], "optB88-vdW": [3.2, 6.0, 7.9], "spread": [2.2, 1.8, 1.5]}}}, "fastest_reaction_by_r²SCAN+rVV10_at_250_C": {"equation": "aniline → NHPh* + H*, by N–H scission, with the H going to the face's N", "doubts": ["Some of these results are doubtful; see the notes after them."], "sort": "scission of its N–H bond at the face's N", "lengths_at_its_top_Å": {"N–H, parting": 1.37, "H–N, forming": 1.25}, "bader_charge_of_the_gas's_atoms_at_its_end_e": -0.31, "reaction_energy_eV": {"r²SCAN+rVV10": -0.71, "rev-vdW-DF2": -0.42, "optB88-vdW": -0.57, "spread": "0.29 eV (41%)"}, "vibrations": "calculated and estimated", "log10_prefactor_per_second_at_250_C": 12.7, "notes_on_the_results": {"doubts": ["By r²SCAN+rVV10 at 250 °C its H could return within a second, so its rate holds only if that H is carried off."]}}, "other_reactions": [{"equation": "aniline → C₆H₆N* + H*, by C–H scission, on the face's metal atoms", "doubts": ["Some of these results are doubtful; see the notes after them."], "r²SCAN+rVV10": {"reaction_energy_eV": -0.55}, "notes_on_the_results": {"doubts": ["Its reaction energy is that of a lower form of the product, to which no way was calculated."]}}, {"equation": "aniline → C₆H₆N* + H*, by C–H scission, with the H going to the face's N", "r²SCAN+rVV10": {"reaction_energy_eV": -0.03}, "notes_on_the_results": {"doubts": ["At 250 °C its product mostly falls back."]}}]}, "Al₂O₃": {"cell": "1.11 nm², 111 atoms before the gas, 1×1 k-points and 540 eV", "whole_molecule": {"held_by": "1 bond between its N and the face's Al", "shortest_distances_Å": {"its N to the face's Al": 2.1}, "its_most_stretched_bond": "N–C, by 3%", "bader_charge_of_the_bound_molecule_e": 0.04, "binding_energy_eV": {"r²SCAN+rVV10": -1.44, "rev-vdW-DF2": -1.32, "optB88-vdW": -1.52, "HSE06-D3(BJ)": -1.51, "ωB97M-V": -1.55, "spread": "0.23 eV (16%)"}, "vibrations": "calculated", "desorption": {"log10_prefactor_per_second_at_250_C": 18.0, "log10_rate_constant_per_second": {"r²SCAN+rVV10": [2.4, 5.4, 7.4], "rev-vdW-DF2": [6.6, 8.4], "optB88-vdW": [1.5, 6.8], "HSE06-D3(BJ)": [1.7, 4.8, 6.9], "ωB97M-V": [6.6]}}}, "fastest_reaction_by_r²SCAN+rVV10_at_250_C": {"equation": "OH* + aniline → NHPh* + H₂O", "sort": "condensation of its N–H with the face's O–H group", "lengths_at_its_top_Å": {"N–H, parting": 1.31, "H–O, forming": 1.21, "Al–N, forming": 1.96}, "reaction_energy_with_the_by_product_in_the_gas_eV": {"r²SCAN+rVV10": 0.28, "rev-vdW-DF2": 0.31, "optB88-vdW": 0.21, "HSE06-D3(BJ)": 0.16, "ωB97M-V": 0.24, "spread": "0.15 eV (54%)"}, "the_same_with_the_product_settled_to_a_lower_form_which_the_rates_do_not_use_eV": {"r²SCAN+rVV10": 0.14, "rev-vdW-DF2": 0.18, "optB88-vdW": 0.05, "HSE06-D3(BJ)": -0.06, "ωB97M-V": 0.05, "spread": "0.24 eV (171%)"}, "desorption_barrier_of_the_by_product_eV": {"r²SCAN+rVV10": 0.61, "rev-vdW-DF2": 0.57, "optB88-vdW": 0.6, "HSE06-D3(BJ)": 0.6, "ωB97M-V": 0.57, "spread": "0.04 eV (7%)"}, "vibrations": "calculated", "log10_prefactor_per_second_at_250_C": 12.6}, "other_reactions": [{"equation": "aniline → NHPh* + H*, by N–H scission", "r²SCAN+rVV10": {"reaction_energy_eV": -0.71}, "notes_on_the_results": {"doubts": ["At 250 °C its product mostly falls back."]}}]}}, "inhibitor_layers": {"TiN(100)": {"form": "a layer of C₆H₆N from aniline, held by N–Ti bonds (aniline → C₆H₆N* + ½ H₂)", "doubts": ["Some of these results are doubtful; see the notes after them."], "molecules_in_the_cell": 8, "height_Å": 6.5, "bonds_to_the_face": {"N–Ti": {"for_each_molecule": 1.0, "mean_Å": 1.97}}, "share_of_the_face_hidden_from_above": 0.92, "widest_opening_from_above_Å": 0.9, "widest_opening_with_one_missing_Å": 2.0, "energy_of_adding_the_first_eV": {"r²SCAN+rVV10": -1.27, "rev-vdW-DF2": -0.99, "optB88-vdW": -1.19, "spread": "0.28 eV (22%)"}, "loss_by_H₂": {"equation": "C₆H₆N* + H₂ → aniline + H*", "note": "In r²SCAN+rVV10 its top is crossed far faster than this, and the rate is set by the escape of what leaves.", "reaction_energy_with_the_by_product_adsorbed_eV": {"r²SCAN+rVV10": -0.02, "rev-vdW-DF2": 0.06, "optB88-vdW": 0.09, "spread": "0.11 eV"}, "reaction_energy_with_the_by_product_in_the_gas_eV": {"r²SCAN+rVV10": 1.66, "optB88-vdW": 1.86}, "vibrations": "calculated", "log10_rate_per_molecule_per_second": {"r²SCAN+rVV10": [-11.3, -7.4, -4.8], "rev-vdW-DF2": [-10.7, -6.9], "optB88-vdW": [-13.8, -9.4, -6.5]}}, "notes_on_the_results": {"doubts": ["The program warned of the cell with 4 molecules (density in vacuum).", "The program warned of the cell with 5 molecules (density in vacuum).", "The program warned of the cell with 6 molecules (density in vacuum).", "The program warned of the cell with 7 molecules (density in vacuum).", "The program warned of the cell with 8 molecules (density in vacuum).", "The program warned of the cell with 9 molecules (density in vacuum).", "The program warned of the layer with a hole (density in vacuum)."]}}, "Al₂O₃": {"form": "a layer of C₆H₆N from aniline, held by N–Al bonds, in place of some of the face's OH (aniline + OH* → C₆H₆N* + H₂O)", "molecules_in_the_cell": 5, "bonds_to_the_face": {"N–Al": {"for_each_molecule": 1.4, "mean_Å": 1.93}}, "hydrogen_bonds": {"the face's O–H to its N": {"for_each_molecule": 0.4, "mean_Å": 2.1}}, "share_of_the_face_hidden_from_above": 0.94, "widest_opening_from_above_Å": 1.5, "widest_opening_with_one_missing_Å": 2.7, "face's_protons_left_in_the_cell": {"O–H": 3}, "energy_of_adding_the_first_eV": {"r²SCAN+rVV10": 0.14, "rev-vdW-DF2": 0.19, "optB88-vdW": 0.05, "HSE06-D3(BJ)": -0.06, "ωB97M-V": 0.06, "spread": "0.25 eV (179%)"}, "loss_by_heat": {"equation": "C₆H₆N* + H* → aniline", "doubts": ["Some of these results are doubtful; see the notes after them."], "note": "In r²SCAN+rVV10 its top is crossed far faster than this, and the rate is set by the escape of what leaves.", "reaction_energy_with_the_by_product_adsorbed_eV": {"r²SCAN+rVV10": -0.53, "rev-vdW-DF2": -0.49, "optB88-vdW": -0.52, "HSE06-D3(BJ)": -0.57, "ωB97M-V": -0.64, "spread": "0.15 eV (28%)"}, "reaction_energy_with_the_by_product_in_the_gas_eV": {"r²SCAN+rVV10": 1.11, "rev-vdW-DF2": 1.03, "optB88-vdW": 1.32, "HSE06-D3(BJ)": 1.11, "ωB97M-V": 1.23, "spread": "0.29 eV (26%)"}, "vibrations": "calculated", "log10_rate_per_molecule_per_second": {"r²SCAN+rVV10": [0.8, 4.2, 6.6], "rev-vdW-DF2": [2.2, 5.4, 7.5], "optB88-vdW": [-1.5, 2.4, 5.0], "HSE06-D3(BJ)": [0.4, 6.3], "ωB97M-V": [-1.8, 2.1, 4.8]}, "notes_on_the_results": {"doubts": ["The layer is crowded, in that its weakest molecule gains 0.3 eV less than a lone one in r²SCAN+rVV10. Any one molecule's loss can relieve that, so a fast loss may only thin the layer."]}}, "loss_by_H₂": {"equation": "C₆H₆N* + H₂ → aniline + H*", "doubts": ["Some of these results are doubtful; see the notes after them."], "reaction_energy_with_the_by_product_in_the_gas_eV": {"r²SCAN+rVV10": 1.55, "rev-vdW-DF2": 1.4, "optB88-vdW": 1.68, "HSE06-D3(BJ)": 1.52, "ωB97M-V": 1.68, "spread": "0.28 eV (18%)"}, "vibrations": "calculated", "log10_rate_per_molecule_per_second": {"r²SCAN+rVV10": [-16.8, -12.8, -10.2], "rev-vdW-DF2": [-16.6, -12.7, -10.0], "optB88-vdW": [-16.9, -12.9, -10.2], "HSE06-D3(BJ)": [-17.0, -13.0, -10.3], "ωB97M-V": [-18.5, -14.3, -11.4], "spread": [1.9, 1.4]}, "notes_on_the_results": {"doubts": ["The layer is crowded, in that its weakest molecule gains 0.3 eV less than a lone one in r²SCAN+rVV10. Any one molecule's loss can relieve that, so a fast loss may only thin the layer."]}}, "notes_on_the_results": {"doubts": ["At 200 °C, with the inhibitor at 100 Pa and what it gives off at 0.1 Pa, this layer's free energy is about 1.2 eV a cell above that of the clean face, by r²SCAN+rVV10 and a lone molecule's thermal terms. So it would fill only with more of the inhibitor, or less of that gas."]}}}, "precursor_on_a_full_layer": {"TiN(100)": {"cell": "1.78 nm², with 264 atoms in the slab and its layer, 2×2 k-points and a cutoff of 540 eV", "not_searched": ["The clean face's reaction Mo(CO)₆ → MoC₆O₆*, with new covalent bonds wasn't searched here."], "whole_molecule": {"held_by": "no bond or hydrogen bond, going by distances", "shortest_distances_Å": {"its C to an inhibitor's H": 2.57}, "bader_charge_of_the_bound_molecule_e": -0.02, "binding_energy_eV": {"r²SCAN+rVV10": -0.32, "rev-vdW-DF2": -0.24, "optB88-vdW": -0.42, "spread": "0.18 eV (56%)"}, "vibrations": "estimated", "desorption": {"log10_rate_constant_per_second": {"r²SCAN+rVV10": ["at once", "at once", "at once"], "rev-vdW-DF2": ["at once", "at once", "at once"], "optB88-vdW": [12.7, "at once", "at once"]}}}}, "Al₂O₃": {"note": "These take the layer as given, though r²SCAN+rVV10 doesn't show it to stay at 150 or 250 or 350 °C.", "cell": "1.11 nm², with 166 atoms in the slab and its layer, 1×1 k-points and a cutoff of 540 eV", "whole_molecule": {"held_by": "no bond or hydrogen bond, going by distances", "shortest_distances_Å": {"its O to an inhibitor's H": 2.48}, "height_of_its_Mo_above_the_undisturbed_layer's_highest_heavy_atom_Å": 3.4, "bader_charge_of_the_bound_molecule_e": -0.02, "binding_energy_eV": {"r²SCAN+rVV10": -0.35, "rev-vdW-DF2": -0.28, "optB88-vdW": -0.47, "HSE06-D3(BJ)": -0.4, "ωB97M-V": -0.4, "spread": "0.19 eV (54%)"}, "vibrations": "estimated", "desorption": {"log10_rate_constant_per_second": {"r²SCAN+rVV10": ["at once", "at once", "at once"], "rev-vdW-DF2": ["at once", "at once", "at once"], "optB88-vdW": [12.2, 13.0, "at once"], "HSE06-D3(BJ)": ["at once", "at once", "at once"], "ωB97M-V": [12.9, "at once", "at once"]}}}}}, "precursor_on_a_layer_with_one_molecule_missing": {"TiN(100)": {"cell": "1.78 nm², with 251 atoms in the slab and its layer, 2×2 k-points and a cutoff of 540 eV", "not_searched": ["The clean face's reaction Mo(CO)₆ → MoC₆O₆*, with new covalent bonds wasn't searched here."], "whole_molecule": {"held_by": "no bond or hydrogen bond, going by distances", "shortest_distances_Å": {"its O to an inhibitor's H": 2.46}, "height_of_its_Mo_above_the_undisturbed_layer's_highest_heavy_atom_Å": 1.8, "bader_charge_of_the_bound_molecule_e": -0.05, "binding_energy_eV": {"r²SCAN+rVV10": -0.64, "rev-vdW-DF2": -0.48, "optB88-vdW": -0.75, "spread": "0.27 eV (42%)"}, "vibrations": "estimated", "desorption": {"log10_prefactor_per_second_at_250_C": 16.4, "log10_rate_constant_per_second": {"r²SCAN+rVV10": [10.1, 11.4, 12.2], "rev-vdW-DF2": [12.1, 12.9, "at once"], "optB88-vdW": [8.8, 10.3, 11.3], "spread": [3.3, 2.6, null]}}}, "fastest_reaction_by_r²SCAN+rVV10_at_250_C": {"equation": "[C₆H₆N]* + Mo(CO)₆ → [C₆H₆N]Mo(CO)₅* + CO, where the inhibitor's group is in square brackets", "sort": "an attack at a lone pair of the inhibitor's N", "lengths_at_its_top_Å": {"Mo–C, parting": 2.8, "Mo–N, forming": 2.84}, "reaction_energy_with_the_by_product_in_the_gas_eV": {"r²SCAN+rVV10": 0.5, "rev-vdW-DF2": 0.83, "optB88-vdW": 0.5, "spread": "0.33 eV (66%)"}, "desorption_barrier_of_the_by_product_eV": {"r²SCAN+rVV10": 0.12, "rev-vdW-DF2": 0.1, "optB88-vdW": 0.17, "spread": "0.07 eV (58%)"}, "vibrations": "estimated", "log10_prefactor_per_second_at_250_C": 10.2}, "other_reactions": [{"equation": "Mo(CO)₆ → Mo(CO)₅* + CO*", "doubts": ["Some of these results are doubtful; see the notes after them."], "r²SCAN+rVV10": {"reaction_energy_eV": 0.26}, "notes_on_the_results": {"doubts": ["No barrier was found.", "At 250 °C its product mostly falls back.", "That nothing hinders its way from the gas is the learned potential's finding alone."]}}]}}, "comparison": {"about": "These are calculated steps on ideal slabs, and no forecast of whether or where a film grows, even where the methods agree. A rule that we built on such steps called 22 of 50 published cases of selective deposition rightly (44%), where always saying “no selectivity” gets 25. What follows comes from the same states as the rates above. The precursor's uptake is how often an empty site gains it for at least a second. Where the bound molecule stays that long, every collision is assumed to count, less any that a calculated saddle before that state turns back. Otherwise it's the collisions times the chance of its likeliest reaction that leaves its central atom there. It has a range where a product can fall back or carry that atom off, or where the whole molecule, if it ignored its neighbours, would fill most sites but leaves within a second, as the further step that uses that state up takes a second or no time. Where r²SCAN+rVV10 has a by-product leave within that second, its calculated exit is the further step, and gives no range. By our own criterion the inhibitor stays where a lone molecule takes the layer's form within 100 s at 100 Pa, and then can't return to the gas within a second. A form that loses an H to a metal, or an acidic one to a bare metallic nitride's N or a metal's adsorbed O (whose hop to the metal is assumed), stays instead unless it's over 0.2 eV uphill in free energy, with that H adsorbed or gone as H₂ at 0.1 Pa, and always where we lack the H's energy. The layer is then taken to be complete, unless heat removes one of its molecules, or takes one over the top of a scission on a metal (other than a β hydrogen's), within a second, which may only thin it, and the precursor then has no rate. Nor has it where a form that wouldn't last crosses such a top, or loses one of two fragments other than H, sooner than it returns to the gas. Otherwise, where no form stays the surface is taken to be clean, though a few molecules may still break there, and where only another form does, whose layer wasn't calculated, the precursor has no rate. A layer is full by our own cut-off on what a further molecule gains, and a missing molecule's site is as it was before the inhibitor came. Further bonds, cross-links and reactions of a molecule's leftover ligands are left out, and only a few sorts of loss were searched. A form that has given off a by-product is assumed not to return, though on a hydroxylated oxide it might, by taking a neighbouring OH's proton.", "the_inhibitor's_fate": {"TiN(100)": {"note": "These leave out its decomposition, which has no calculated rate.", "r²SCAN+rVV10": ["stays unless it decomposes", "stays unless it decomposes", "stays unless it decomposes"], "rev-vdW-DF2": ["stays unless it decomposes", "stays unless it decomposes", "stays unless it decomposes"], "optB88-vdW": ["stays unless it decomposes", "stays unless it decomposes", "stays unless it decomposes"]}, "Al₂O₃": {"r²SCAN+rVV10": ["reacts too slowly to stay", "thins or decomposes", "thins or decomposes"], "rev-vdW-DF2": ["reacts too slowly to stay", "reacts too slowly to stay", "reacts too slowly to stay"], "optB88-vdW": ["reacts too slowly to stay", "thins or decomposes", "thins or decomposes"], "HSE06-D3(BJ)": ["reacts too slowly to stay", "thins or decomposes", "thins or decomposes"], "ωB97M-V": ["reacts too slowly to stay", "reacts too slowly to stay", "thins or decomposes"]}}, "at_250_C": {"the inhibitor": "By r²SCAN+rVV10, on TiN(100) the inhibitor stays unless it decomposes, and on Al₂O₃ it thins or decomposes. On TiN(100) the layer's form lasts only if the H that it loses is carried off. On TiN(100) no rate is given for the layer's loss by heat. On Al₂O₃ heat removes a better-held molecule of the layer in about 10^-4 s (C₆H₆N* + H* → aniline, +1.1 eV). What that leaves can differ from the calculated gap. By rev-vdW-DF2 and ωB97M-V, on Al₂O₃ it reacts too slowly to stay."}}, "run_times": {"about": "Measured hours of all the calculations that this pair draws on, most of which other records share. A card is a GPU.", "programs": ["dft", "dft", "PET-MAD-S 1.6.0", "simple-dftd3 1.7"], "r²SCAN+rVV10": {"core_hours": 1784.76}, "rev-vdW-DF2": {"core_hours": 165.94}, "optB88-vdW": {"core_hours": 180.27}, "HSE06-D3(BJ)": {"core_hours": 2.56, "card_hours": 0.16}, "ωB97M-V": {"core_hours": 10.46, "card_hours": 0.29}, "searches, and other runs": {"core_hours": 790.82, "card_hours": 0.22}}}